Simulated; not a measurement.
{"formula": "Mn2O(PO4)", "space_group": "Pnma", "property": "dielectric response", "method": {"name": "r²SCAN+U (U = 1.7 eV on Mn) finite displacements for the vibrations and the Born charges, by forces and Berry phases, and HSE06 perturbation theory for the electronic permittivity, at 0 K, in its magnetic order", "program": "dft", "known_error": "In our tests of this method on magnetic insulators in which HSE06 gave a value, most of them with a U, the electronic permittivity was typically 5% from the measured one (12 crystals, whose mean errors reached 10%), and the static one typically 7% (15, many measured at room temperature, whose mean errors reached 21%)."}, "notes": ["Perturbation theory here doesn't take r²SCAN with spin, so the electronic permittivity is HSE06's, on the same structure.", "The indices and the reflectance, at normal incidence, hold well below the gap and above the vibrations, and the polarisability is by Clausius and Mossotti's relation. A single permittivity is a mean over directions, and the single index and the reflectance follow from the mean electronic permittivity. The principal indices are listed lowest first, and the birefringence is their spread.", "Tensors have x along a and y in the plane of a and b, and a Born tensor is that of the atom at its site's listed position, with a row for each direction of the field. An element's sites are numbered in the structure's order.", "The listed frequencies are harmonic, at Γ and transverse, with each degenerate set given once. Stability away from Γ wasn't calculated.", "The remaining notes are on the crystal's structure and ground state.", "In our tests on oxides, the gap in r²SCAN with a U missed measured ones by 0.5 eV on average, and was about as often too wide as too narrow.", "r²SCAN+U can choose the wrong magnetic order, or give one to a crystal that really has none."], "caution": "Some of these results are doubtful; see the notes after them.", "structure": {"cell": {"a": 7.651, "b": 6.343, "c": 7.815}, "sites": [["Mn", "4a", 0, 0, 0], ["Mn", "4c", 0.1436, 0.25, 0.3234], ["P", "4c", 0.3647, 0.25, 0.8336], ["O", "4c", 0.0195, 0.25, 0.5483], ["O", "4c", 0.1906, 0.25, 0.9306], ["O", "4c", 0.408, 0.25, 0.391], ["O", "8d", 0.1322, 0.5519, 0.2154]], "relaxed_in": "r²SCAN+U (U = 1.7 eV on Mn)", "starting_structure": "a calculated one from the Materials Project"}, "values": {"static_permittivity": 9.68, "electronic_permittivity": 3.71, "ionic_permittivity": 5.98, "refractive_index": 1.93, "principal_refractive_indices": [1.83, 1.883, 2.055], "birefringence": 0.226, "reflectance_below_the_gap": 0.1, "electronic_polarisability_Å3_per_formula_unit": 10.7, "static_permittivity_tensor": [[8.66, 0, 0], [0, 11.7, 0], [0, 0, 8.72]], "electronic_permittivity_tensor": [[3.35, 0, 0], [0, 4.22, 0], [0, 0, 3.55]], "born_charges_e": [{"site": "Mn1", "mean": 3.16, "tensor": [[2.25, 0.04, 0.16], [-0.59, 4.31, 0.49], [0.3, -0.32, 2.93]]}, {"site": "Mn2", "mean": 2.45, "tensor": [[2.24, 0, 0.03], [0, 2.52, 0], [0.29, 0, 2.59]]}, {"site": "P", "mean": 3.94, "tensor": [[3.9, 0, -0.36], [0, 3.93, 0], [0.3, 0, 4.0]]}, {"site": "O1", "mean": -1.75, "tensor": [[-2.01, 0, 0.93], [0, -1.1, 0], [0.97, 0, -2.16]]}, {"site": "O2", "mean": -1.95, "tensor": [[-2.57, 0, 0.79], [0, -1.64, 0], [0.74, 0, -1.64]]}, {"site": "O3", "mean": -2.02, "tensor": [[-1.37, 0, -0.42], [0, -3.31, 0], [-0.33, 0, -1.37]]}, {"site": "O4", "mean": -1.92, "tensor": [[-1.22, -0.01, -0.58], [-0.07, -2.35, -0.65], [-0.42, -0.83, -2.18]]}], "infrared_active_frequencies_cm-1": [76, 100, 102, 118, 139, 164, 165, 178, 190, 216, 222, 240, 277, 283, 295, 302, 325, 353, 361, 367, 368, 394, 410, 473, 477, 487, 544, 551, 566, 571, 602, 608, 615, 943, 952, 961, 1026, 1027, 1150, 1164], "permittivity_that_each_adds": [0.01, 0.32, 0.64, 0.0, 0.95, 0.02, 0.26, 0.12, 0.21, 0.03, 0.03, 0.01, 0.12, 0.35, 0.01, 0.08, 0.41, 0.28, 0.0, 0.05, 0.18, 0.1, 0.05, 0.1, 0.03, 0.72, 0.08, 0.06, 0.04, 0.01, 0.02, 0.05, 0.05, 0.2, 0.11, 0.0, 0.09, 0.06, 0.08, 0.06], "other_optical_frequencies_cm-1": [62, 88, 106, 110, 124, 133, 140, 144, 147, 153, 162, 169, 177, 179, 202, 212, 232, 236, 242, 274, 289, 318, 321, 323, 383, 384, 391, 403, 406, 407, 442, 454, 475, 487, 489, 500, 503, 546, 582, 591, 598, 600, 608, 614, 943, 945, 946, 949, 963, 1012, 1078, 1153, 1164], "highest_polar_longitudinal_frequency_cm-1": 1208}, "ground_state": {"method": "r²SCAN+U", "program": "dft", "energy_above_hull_meV_per_atom": 1, "magnetic_order": "ferromagnetic", "kind_of_order_is_decided_in_this_method": false}, "notes_on_the_results": {"notes": ["Of the 5.98 that the ions add to the mean permittivity, 0.95 comes from the vibration at 139 cm⁻¹ (kinetic energy 58% O and 34% Mn), 0.72 from that at 487 cm⁻¹ (82% O and 17% Mn) and 0.64 from that at 102 cm⁻¹ (80% O and 17% Mn). The lowest vibration that adds 0.1 or more is at 100 cm⁻¹ (69% Mn and 24% O), and adds 0.32. The polar vibrations' mean frequency, weighted by what each adds and taken over inverse squares, is 179 cm⁻¹.", "The lowest optical vibration's kinetic energy is 92% O, and the highest one's 65% O and 35% P.", "Where the gap without exact exchange is narrow or closed, as it is here, HSE06's electronic permittivity can be far off.", "The structure's symmetry forbids piezoelectricity.", "For comparison, the crystal was relaxed again and calculated wholly in PBEsol, with a U of 3.9 eV on Mn. Its volume there is 0.3% larger. Its gap on the k-mesh is then 0.76 eV. That gives a mean electronic permittivity of 4.72 and a static one of 10.7, with the lowest vibration at 60 cm⁻¹. That relaxation, and any run in PBEsol with phonons or Berry phases, count in this record's times, but not in its values.", "The remaining notes are on the crystal's structure and ground state.", "The magnetic order is undecided, since the lowest states are too close to rank with confidence.", "The gap depends on the order: in r²SCAN+U and on the same k-points, another state, with a net moment of 4.0 μB per formula unit, has a gap that is 0.35 eV wider."]}, "run_times": {"this_property": ["r²SCAN+U finite-difference Γ-point phonons with their ground state (32 atoms, 72 k-points, spin-polarised): 23 min on 16 vCPUs (Intel Xeon).", "r²SCAN+U single point with Berry-phase polarisation, 30 runs (32 atoms, 150 k-points, spin-polarised): 32 s to 3.1 min each on 16 vCPUs, summing to 57 min.", "HSE06 single point (32 atoms, 24 k-points, spin-polarised): 7.6 min on 16 vCPUs (Intel Xeon).", "HSE06 DFPT permittivity and Born charges with their ground state (32 atoms, 24 k-points, further k-points of its own for the field's response, spin-polarised): 8.2 min on 32 vCPUs (AMD EPYC).", "PBEsol+U single point, 2 runs (32 atoms, 36 k-points, spin-polarised): 19 to 34 s each on 4 vCPUs.", "PBEsol+U single point, 2 runs (32 atoms, spin-polarised): 30 s (128 k-points) and 33 s (96 k-points) on 16 vCPUs (Intel Xeon).", "PBEsol+U search for the lowest filling of the orbitals (32 atoms, 8 k-points, spin-polarised, light settings): 32 s on 4 vCPUs (Intel Xeon).", "PBEsol+U relaxation (32 atoms, 54 k-points, spin-polarised, 8 steps): 51 s on 16 vCPUs (Intel Xeon).", "PBEsol+U single point with band energies, 2 runs (32 atoms, 96 k-points, spin-polarised): 60 s (bands at 36 k-points) and 1.7 min (bands at 94 k-points) on 16 vCPUs (Intel Xeon).", "PBEsol+U DFPT Γ-point phonons, permittivity and Born charges with their ground state (32 atoms, 72 k-points, further k-points of its own for the field's response, spin-polarised): 9.7 min on 16 vCPUs (Intel Xeon).", "Together these used 32 vCPU-hours."]}}